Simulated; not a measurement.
{"formula": "ScMn6Sn6", "space_group": "P6/mmm", "property": "relaxed structure and formation energy", "method": {"name": "r²SCAN", "program": "dft", "known_error": "On magnetic metals in our tests, it missed measured formation enthalpies by 0.08 eV per atom and volumes by 2% on average. Its competing phases and elements may have used one too. Put on one zero, their energies agreed within 0.13 meV per atom in nine of ten, but about one magnetic run in fifty ended in another state."}, "notes": ["A learned potential took the relaxation's first steps, and DFT finished it. No distortion of lower symmetry was looked for, except any that an order of spins or orbitals brings, so the crystal may be unstable against one.", "The values with spin–orbit coupling rest on a further run, with no atom moved and the spins started along c. All the others leave it out.", "The hull is built from a list of measured and predicted phases of these elements, in the same method. Most of those were relaxed by a learned potential and then loosely by DFT, which in a few left the potential's cell as it was.", "In our tests the cohesive energies of 22 transition metals missed by 0.4 eV per atom on average, and a compound carries its elements' errors in proportion.", "The states at the Fermi level are averaged over about 0.1 eV.", "A label such as Sn1 counts that element's sites, in the structure's order.", "Our list of phases has no other structure of this formula, so none was compared.", "r²SCAN puts grey tin, the reference for Sn, about 0.1 eV per atom too far below white tin, the metal (against the real difference in Mehl et al., arXiv:2010.07168). So a metal's formation energy can be about 0.1 eV too high for each Sn atom, as our fit to measured intermetallics also finds, with a wide scatter. That changes its energy above the hull only where elemental Sn is a competing phase.", "r²SCAN can give a metal moments that are too large, or that the real one lacks, and can choose the wrong order.", "r²SCAN's large moments on Mn made several metals' volumes over 5% too large in our tests."], "caution": "Some of these results are doubtful; see the notes after them.", "structure": {"cell": {"a": 5.57, "c": 9.061}, "sites": [["Sc", "1a", 0, 0, 0], ["Mn", "6i", 0.5, 0, 0.2466], ["Sn", "2c", "1/3", "2/3", 0], ["Sn", "2d", "1/3", "2/3", 0.5], ["Sn", "2e", 0, 0, 0.3324]], "relaxed_in": "r²SCAN", "before_relaxation": {"source": "a calculated one from the Materials Project", "space_group": "P6/mmm", "cell": {"a": 5.608, "c": 9.094}, "sites": [["Sc", "1a", 0, 0, 0], ["Mn", "6i", 0.5, 0, 0.2467], ["Sn", "2c", "1/3", "2/3", 0], ["Sn", "2d", "1/3", "2/3", 0.5], ["Sn", "2e", 0, 0, 0.3288]]}}, "values": {"formation_energy_eV_per_atom": -0.153, "energy_above_hull_meV_per_atom": 3, "cohesive_energy_eV_per_atom": 3.46, "band_gap_eV": 0.0, "states_at_fermi_level_per_eV_per_atom": 0.54, "unenhanced_sommerfeld_coefficient_mJ_per_K2_per_mol_of_atoms": 1.28, "density_g_per_cm3": 7.41, "volume_Å3_per_atom": 18.73, "magnetic_order": "antiferromagnetic", "kind_of_order_is_decided_in_this_method": false, "net_moment_μB_per_formula_unit": 0.0, "formation_energy_with_spin_orbit_eV_per_atom": -0.152, "band_gap_with_spin_orbit_eV": 0.0, "states_at_fermi_level_with_spin_orbit_per_eV_per_atom": 0.55, "dimensions_of_bonding": 3, "is_polar": false, "nearest_neighbours_Å": {"Mn–Sn": 2.75, "Sc–Sn": 3.01}, "neighbours": {"Sc": "8 Sn (2 at 3.01 and 6 at 3.22 Å) and 12 Mn at 3.57 Å", "Mn": "6 Sn (2 at 2.75, 2 at 2.80 and 2 at 2.89 Å), 4 Mn at 2.78 Å and 2 Sc at 3.57 Å [distorted icosahedron]", "Sn1": "6 Mn at 2.75 Å, 3 Sc at 3.22 Å and 3 Sn at 3.22 Å", "Sn2": "6 Mn at 2.80 Å and 9 Sn (3 at 3.22 and 6 at 3.56 Å)", "Sn3": "6 Mn at 2.89 Å, 1 Sc at 3.01 Å and 7 Sn (1 at 3.04 and 6 at 3.56 Å)"}, "lowest_mixture_of_other_formulas": [{"formula": "Mn3Sn2", "space_group": "Pnma", "share_of_atoms": 0.769, "formation_energy_eV_per_atom": -0.062, "structure_is_from": "the Materials Project"}, {"formula": "ScSn2", "space_group": "I4_1/amd", "share_of_atoms": 0.231, "formation_energy_eV_per_atom": -0.473, "structure_is_from": "the Materials Project"}], "energy_above_that_mixture_meV_per_atom": 3}, "measured": ["The measured magnetic order is antiferromagnetic, in a flat spiral of ferromagnetic (001) layers, at 2 K, by neutron diffraction (Venturini et al., Journal of Alloys and Compounds, 1996).", "The measured ordered moment of its Mn atoms is about 2.15 μB, at 2 K, by neutron diffraction (Venturini et al., Journal of Alloys and Compounds, 1996).", "The measured Néel temperature is 390 K, by magnetisation, on a single crystal (Madhogaria et al., arXiv:2305.06496, 2023).", "The measured direction of the moments is in the basal plane, at 2 K, by neutron diffraction (Venturini et al., Journal of Alloys and Compounds, 1996).", "A real order can be non-collinear, or repeat over a longer distance than any of the few arrangements that are calculated.", "An ordered moment that is measured by neutrons includes the orbital part, and in an antiferromagnet is lowered by zero-point fluctuations of the spins, while a calculated one is the spin within a sphere."], "notes_on_the_results": {"notes": ["The formation energy is relative to hcp Sc (ferromagnetic in r²SCAN, unlike the real metal; the moments lower it by about 40 meV per atom), antiferromagnetic δ-Mn (lower in r²SCAN than its usual form) and grey Sn.", "The relaxed crystal is itself among the listed phases, one from the Materials Project, and the Materials Project or the COD lists a sample in its space group.", "The magnetic order is undecided, since the lowest states are too close to rank with confidence.", "In its magnetic order, a distortion strains the crystal by up to 0.7% and shifts atoms by up to 0.03 Å, which is averaged out in the structure that is given."]}, "run_times": {"relaxation_and_ground_state": ["r²SCAN single point, 2 runs (13 atoms, spin-polarised): 26 s (75 k-points) and 31 s (245 k-points, light settings) on 4 vCPUs (AMD EPYC).", "r²SCAN relaxation, 4 runs (spin-polarised): from 19 s (13 atoms, 245 k-points, 7 steps) to 35 s (26 atoms, 80 k-points, 5 steps) on 16 vCPUs (AMD EPYC), summing to 1.8 min.", "r²SCAN single point, 4 runs (13 atoms, spin-polarised, light settings): from 20 s to 32 s (both of those: 245 k-points) on 4 vCPUs (AMD EPYC), summing to 1.7 min.", "r²SCAN single point, 17 runs (spin-polarised): from 9 s (13 atoms, 245 k-points, light settings) to 81 s (26 atoms, 300 k-points) on 16 vCPUs (AMD EPYC), summing to 7.1 min.", "r²SCAN single point with band energies (26 atoms, 300 k-points, bands at 157 k-points, spin-polarised): 2.4 min on 16 vCPUs (AMD EPYC).", "r²SCAN single point with density of states (26 atoms, 48 k-points, 384-point k-mesh for the density of states, spin-polarised): 51 s on 16 vCPUs (AMD EPYC).", "r²SCAN+SOC single point with density of states (26 atoms, 48 k-points, 384-point k-mesh for the density of states): 32 min on 16 vCPUs (Intel Xeon).", "Together these used 12 vCPU-hours."]}}